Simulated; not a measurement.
{"material": "amorphous TiO₂", "defect": "C in place of O", "method": "These results are calculated by density functional theory, in the hybrid HSE06 unless a key names another functional. The film is modelled by 6 periodic cells, with no surface, which were chosen from 8 for a low energy and a wide gap. First the learned potential PET-MAD-S 1.6 quenched them from the melt at about 50 K/ps, with springs to keep hot anions from pairing. r²SCAN then aged each by keeping whichever of over 100 local disturbances lowered it, and r²SCAN+rVV10 relaxed it to zero stress. Plain r²SCAN then relaxed its atoms once more. Each site is a random O atom of a cell. The film only relaxes about the defect, and isn't melted or annealed with it, so an impurity that was there during growth may be bonded otherwise. Our plane-wave PAW DFT code relaxed each charge at fixed volume and spin, first in r²SCAN (500 eV) from distorted starts and from the neighbouring charges' structures, and then in HSE06 (450 eV) from the best of those, at Γ. Spin–orbit coupling and zero-point motion are left out. Charged cells have Kumagai and Oba's correction, and vertical levels that of Gake et al., both in our own code, with the film's dielectric constants from perturbation theory in r²SCAN, at Γ in one to three of its cells.", "known_error": "In our tests, mostly on vacancies, H and main-group guests in oxides and nitrides, a site's thermodynamic level in HSE06 moved by 0.05 eV in VASP at the same structures (root mean square), by 0.2 in a cell four times as large, and by 0.2 with 60% more starts, which moved a mean of six sites by 0.1. Most hardly moved, and a few by 1 eV or more. Those starts moved HSE06's vertical levels by 0.4 eV, and formation energies in both HSE06 and r²SCAN by 0.2, apart from two sites in Si₃N₄. Where we compared them, HSE06's gaps of such cells lay from about 1.5 eV under measured ones (SiO₂ and AlN) to about 1 over (Nb₂O₅), so whether a level near an edge is in a real film's gap isn't settled.", "check_against_measurements": "In HSE06, eleven vertical levels in amorphous oxides were 0.9 eV from measured absorption, photoemission and detrapping energies (root mean square), which misses our bar of 0.6, though an absorption also has the attraction that these leave out. The error in a change was 1.2 eV, against 2.1 for predicting none. HSE06's thermodynamic levels in two silicate glasses failed against redox potentials in melts: under 80% of pairs were in order, and changes were worse than predicting none. A melt compensates each charge and these cells don't, and the errors follow the defect's charge, by about 1 eV for each unit.", "definitions": "A level is the Fermi level at which two relaxed charges are equal in energy, whatever barrier lies between them. A vertical level keeps the atoms of its first charge, and has no attraction between electron and hole. Each method's edges are its own highest filled and lowest empty levels of the same cell with nothing added. They can be tail states, and they and the film's own traps can lie on the miscoordinated atoms that a fast quench leaves. U is the level at which a charge gains an electron less that at which it loses one. It is given only at sites where every carrier is on or beside the defect, so its mean needn't be the difference of the mean levels. A carrier counts as spread if under about half of it lies in a sphere of 15 atoms' volume. So small a cell can't hold a shallow, hydrogen-like state. A state with no unpaired electron is spin-restricted. Each method has its own state of each charge, which is the lowest that it found, except that one with a spread carrier has to be 0.7 eV lower to count, and one with a carrier trapped elsewhere 0.5 eV. Charges that weren't tried can be lower, as the film itself can trap further carriers. A bond is any contact within 0.45 Å of the covalent radii's sum that no third atom bridges at over 80°. Formation energies have the Fermi level at the method's own valence edge, and exchange atoms with graphite and O₂ molecules. They leave out what the glass itself gained, where undoing the defect shows a gain. An atom's spin or share is that in its Voronoi cell.", "charges_tried": ["+2", "+1", "0", "−1", "−2"], "site": "6 of 6", "place_angstrom": [9.16, 1.46, 3.09], "bonds_of_the_O_that_was_there_in_r2scan": "Ti at 1.78, Ti at 1.86 Å", "the_host_cells_atoms_by_number_of_bonds_in_r2scan": {"O": {"2": 15, "3": 45, "4": 12}, "Ti": {"5": 8, "6": 23, "7": 5}}, "structure_before_relaxing_made_from_the_r2scan_host": {"lattice_angstrom": [[10.582, -0.169, -0.152], [-0.168, 10.951, 0.12], [-0.153, 0.122, 10.548]], "positions_angstrom": {"O1": [-0.01, 3.15, 8.22], "O2": [9.37, 5.27, 8.88], "O3": [4.66, -0.02, 1.69], "O4": [3.52, 3.83, 6.7], "O5": [1.16, 2.45, 2.52], "O6": [7.96, 3.39, 7.78], "O7": [9.93, 7.89, 6.51], "O8": [0.43, 7.26, 8.75], "O9": [1.83, 9.92, 9.15], "O10": [1.32, 9.81, 6.56], "O11": [4.61, 10.17, 10.16], "O12": [5.74, 5.97, 4.16], "O13": [5.62, 3.78, 8.56], "O14": [8.03, 3.57, 0.27], "O15": [0.67, 0.61, 4.63], "O16": [7.42, 1.65, 5.21], "O17": [1.47, 5.74, 0.22], "O18": [4.72, 2.76, 0.78], "O19": [10.18, -0.33, 0.87], "O20": [1.76, 2.77, 5.14], "O21": [5.36, 8.09, 8.54], "O22": [0.26, 4.29, 3.61], "O23": [9.64, 9.71, 8.53], "O24": [5.68, 10.99, 4.35], "O25": [4.63, 3.5, 3.89], "O26": [6.1, 4.71, 1.46], "O27": [6.47, 1.17, 0.17], "O28": [2.71, 4.11, 1.88], "O29": [10.23, 8.82, 3.35], "O30": [8.55, 1.42, 9.38], "O31": [7.33, 10.29, 2.22], "O32": [3.77, 10.02, 7.43], "O33": [6.11, 7.77, 0.71], "O34": [7.59, 6.44, 2.45], "O35": [2.42, 8.8, 2.45], "O36": [0.41, 1.0, 9.59], "O37": [1.6, 11.02, 2.26], "O38": [7.51, 7.66, 5.13], "O39": [1.88, 4.78, 8.23], "O40": [8.64, 7.13, 0.03], "O41": [3.81, 5.35, 9.89], "O42": [2.73, 7.62, 7.74], "O43": [9.64, 6.5, 4.27], "O44": [8.19, 5.31, 6.35], "O45": [0.36, 5.3, 6.32], "O46": [4.0, 1.53, 8.75], "O47": [7.36, 9.68, 10.12], "O48": [9.75, 5.23, 1.09], "O49": [1.84, 1.57, 7.21], "O50": [6.51, 9.68, 6.74], "O51": [2.88, 5.04, 4.55], "O52": [3.11, 10.13, 4.9], "O53": [6.7, 5.86, 9.69], "O54": [5.56, 5.92, 6.8], "O55": [6.58, 1.99, 2.82], "O56": [8.51, 10.13, 4.84], "O57": [3.34, 1.38, 3.77], "O58": [4.65, 8.32, 5.73], "O59": [1.79, 7.45, 5.09], "O60": [7.66, 7.31, 7.89], "O61": [5.93, 3.48, 5.94], "O62": [0.57, 8.12, 0.8], "O63": [5.29, 8.68, 2.81], "O64": [2.96, 7.82, 10.3], "O65": [0.15, 3.09, 0.41], "O66": [2.66, 1.29, 0.13], "O67": [7.97, 4.11, 4.16], "O68": [9.87, 2.75, 5.64], "O69": [4.68, 1.25, 6.09], "O70": [1.31, 6.26, 2.64], "O71": [4.0, 6.35, 1.9], "Ti72": [6.78, 5.05, 8.0], "Ti73": [7.83, 5.43, 0.76], "Ti74": [2.17, 0.76, 5.47], "Ti75": [6.95, 7.91, 9.56], "Ti76": [10.16, 6.58, 10.28], "Ti77": [2.37, 7.3, 1.41], "Ti78": [5.65, 1.98, 4.56], "Ti79": [6.58, 2.72, 1.18], "Ti80": [0.74, 4.36, 1.75], "Ti81": [4.63, 4.91, 5.28], "Ti82": [11.09, 9.3, 1.92], "Ti83": [7.84, 5.87, 4.22], "Ti84": [0.95, 1.36, 0.87], "Ti85": [4.27, 4.63, 0.94], "Ti86": [-0.04, 2.32, 4.13], "Ti87": [3.79, 9.01, 8.99], "Ti88": [0.86, 6.01, 4.39], "Ti89": [5.02, 10.27, 5.98], "Ti90": [7.78, 0.33, 3.63], "Ti91": [4.69, 2.73, 7.41], "Ti92": [8.13, 3.26, 5.85], "Ti93": [9.2, 3.14, 9.23], "Ti94": [3.24, 10.59, 3.04], "Ti95": [9.7, 6.07, 7.18], "Ti96": [6.29, 7.83, 6.63], "Ti97": [2.78, 3.29, 3.62], "Ti98": [9.21, 8.47, 4.88], "Ti99": [4.68, 1.02, -0.04], "Ti100": [2.35, 6.23, 9.11], "Ti101": [1.21, 3.59, 6.98], "Ti102": [0.48, 9.05, 8.02], "Ti103": [9.09, -0.21, 9.76], "Ti104": [2.06, 0.79, 8.9], "Ti105": [2.75, 8.54, 6.1], "Ti106": [5.65, 6.99, 2.47], "Ti107": [5.99, 9.63, 1.24], "C108": [9.16, 1.46, 3.09]}}, "gap_in_hse06_ev": 4.19, "gap_in_r2scan_ev": 2.93, "levels": [{"charges": "+2/+1", "above_valence_edge_in_hse06_ev": 3.58, "below_conduction_edge_in_hse06_ev": 0.6, "above_valence_edge_in_r2scan_ev": 2.5}, {"charges": "+1/0", "above_valence_edge_in_hse06_ev": 3.36, "below_conduction_edge_in_hse06_ev": 0.83, "above_valence_edge_in_r2scan_ev": 2.49, "notes_on_hse06": ["Here neither charge is the lowest anywhere in the gap."]}, {"charges": "0/−1", "above_valence_edge_in_hse06_ev": 3.9, "below_conduction_edge_in_hse06_ev": 0.28, "above_valence_edge_in_r2scan_ev": 3.09, "notes_on_hse06": ["Here neither charge is the lowest anywhere in the gap."]}, {"charges": "−1/−2", "above_valence_edge_in_hse06_ev": 2.7, "below_conduction_edge_in_hse06_ev": 1.49, "above_valence_edge_in_r2scan_ev": 1.95}, {"charges": "+2/0", "above_valence_edge_in_hse06_ev": 3.47, "below_conduction_edge_in_hse06_ev": 0.72, "above_valence_edge_in_r2scan_ev": 2.49}, {"charges": "0/−2", "above_valence_edge_in_hse06_ev": 3.3, "below_conduction_edge_in_hse06_ev": 0.89, "above_valence_edge_in_r2scan_ev": 2.52}, {"charges": "+2/−2", "above_valence_edge_in_hse06_ev": 3.38, "below_conduction_edge_in_hse06_ev": 0.8, "above_valence_edge_in_r2scan_ev": 2.51}], "vertical_levels": [{"from_charge": "+1", "to_charge": "+2", "above_valence_edge_in_hse06_ev": 1.99, "below_conduction_edge_in_hse06_ev": 2.2}, {"from_charge": "+1", "to_charge": "0", "above_valence_edge_in_hse06_ev": 4.06, "below_conduction_edge_in_hse06_ev": 0.13}, {"from_charge": "0", "to_charge": "+1", "above_valence_edge_in_hse06_ev": 2.55, "below_conduction_edge_in_hse06_ev": 1.64}, {"from_charge": "−1", "to_charge": "0", "above_valence_edge_in_hse06_ev": 1.32, "below_conduction_edge_in_hse06_ev": 2.87}, {"from_charge": "−1", "to_charge": "−2", "above_valence_edge_in_hse06_ev": 3.56, "below_conduction_edge_in_hse06_ev": 0.62}, {"from_charge": "−2", "to_charge": "−1", "above_valence_edge_in_hse06_ev": 1.83, "below_conduction_edge_in_hse06_ev": 2.35}], "u_by_charge_in_hse06_ev": {"+1": -0.22, "0": 0.55, "−1": -1.2}, "states_in_hse06": [{"charge": "+2", "unpaired_electrons": 0, "carriers": "on or beside the defect", "lowest_of_the_charges_tried_at_fermi_levels": "below 3.38 eV", "formation_energy_in_r2scan_ev": 2.27, "correction_included_in_hse06_ev": 0.06, "bonds_of_the_added_C": "O at 1.34, O at 1.44, Ti at 2.06, Ti at 2.17 Å", "new_bonds_between_anions": ["O16–C108 at 1.44 Å", "O55–C108 at 1.34 Å"], "other_minima": [{"uncorrected_energy_over_this_in_hse06_ev": 0.24, "unpaired_electrons": 0}], "unpaired_electrons_tried_in_either_method": [0, 2], "starts": {"HSE06": 3, "r²SCAN": 16}, "largest_force_ev_per_angstrom": 0.047, "relaxed_positions_of_atoms_that_moved_over_0.15_angstrom": {"O1": [0.08, 3.16, 8.08], "O3": [4.69, 0.17, 1.8], "O4": [3.18, 3.65, 7.2], "O5": [0.79, 2.41, 2.43], "O7": [10.11, 7.68, 6.55], "O8": [0.35, 7.38, 8.92], "O10": [1.25, 9.7, 6.4], "O11": [4.43, 10.16, 10.2], "O12": [5.79, 6.43, 4.0], "O13": [5.68, 3.94, 8.51], "O14": [8.01, 3.62, -0.05], "O15": [0.64, 0.83, 4.58], "O16": [7.49, 1.89, 4.58], "O18": [4.88, 2.72, 0.62], "O20": [1.61, 3.25, 4.98], "O22": [-0.16, 4.36, 3.46], "O25": [5.03, 3.37, 3.65], "O26": [6.18, 4.59, 1.37], "O27": [6.47, 0.9, 0.27], "O28": [2.83, 3.87, 2.0], "O29": [10.4, 9.02, 3.49], "O31": [7.35, 10.18, 2.4], "O33": [6.1, 8.03, 0.67], "O34": [7.49, 6.57, 2.26], "O35": [2.41, 8.61, 2.47], "O37": [1.82, 10.94, 2.33], "O38": [7.66, 7.76, 5.14], "O39": [1.31, 5.24, 8.08], "O41": [3.6, 5.12, 9.88], "O43": [9.64, 6.7, 4.06], "O44": [8.57, 5.31, 6.51], "O45": [0.45, 5.21, 5.99], "O49": [1.82, 1.41, 7.07], "O51": [3.55, 4.94, 4.76], "O54": [5.95, 5.84, 6.63], "O55": [7.73, 2.27, 2.36], "O56": [8.73, 10.13, 5.16], "O57": [3.48, 1.63, 4.45], "O59": [1.85, 7.31, 5.02], "O61": [5.84, 3.32, 6.0], "O62": [0.54, 8.01, 1.0], "O63": [4.99, 8.86, 2.67], "O65": [0.22, 3.12, 0.27], "O67": [7.41, 4.53, 4.42], "O68": [9.69, 2.77, 5.62], "O69": [5.07, 1.15, 6.46], "O70": [1.49, 5.95, 2.68], "O71": [4.06, 6.28, 1.77], "Ti72": [7.05, 5.15, 8.06], "Ti74": [2.04, 0.47, 5.49], "Ti77": [2.29, 7.11, 1.4], "Ti78": [5.38, 1.84, 4.76], "Ti79": [6.8, 2.68, 0.92], "Ti81": [5.33, 4.9, 4.96], "Ti83": [7.79, 6.22, 4.02], "Ti85": [4.29, 4.47, 0.94], "Ti86": [-0.12, 2.5, 4.12], "Ti88": [0.66, 6.02, 4.35], "Ti89": [5.01, 10.22, 6.14], "Ti90": [7.72, -0.01, 3.95], "Ti91": [4.7, 2.81, 7.59], "Ti92": [8.12, 3.48, 5.91], "Ti93": [9.42, 3.15, 9.16], "Ti94": [3.44, 10.1, 2.95], "Ti95": [10.14, 5.9, 7.33], "Ti97": [3.1, 3.42, 3.82], "Ti98": [9.44, 8.5, 5.02], "Ti101": [1.37, 3.66, 6.85], "Ti105": [2.77, 8.39, 6.06], "Ti106": [5.55, 7.21, 2.29], "Ti107": [6.12, 9.93, 1.15], "C108": [8.4, 1.88, 3.46]}}, {"charge": "+1", "unpaired_electrons": 1, "carriers": "on or beside the defect", "formation_energy_in_r2scan_ev": 4.77, "correction_included_in_hse06_ev": 0.05, "bonds_of_the_added_C": "O at 1.28, Ti at 1.97, Ti at 2.17 Å", "new_bonds_between_anions": ["O55–C108 at 1.28 Å"], "atoms_with_most_spin": [{"atom": "C108", "spin": 0.44}, {"atom": "Ti86", "spin": 0.29, "from_the_added_atom_angstrom": 2.0, "bonds": "O at 1.90, O at 1.92, C at 1.97, O at 2.04, O at 2.04, O at 2.15 Å"}], "other_minima": [{"uncorrected_energy_over_this_in_hse06_ev": 0.1, "unpaired_electrons": 1, "carriers": "some trapped elsewhere in the film"}], "unpaired_electrons_tried_in_either_method": [1, 3], "starts": {"HSE06": 2, "r²SCAN": 22}, "largest_force_ev_per_angstrom": 0.019, "relaxed_positions_of_atoms_that_moved_over_0.15_angstrom": {"O3": [4.72, 0.23, 1.77], "O4": [3.11, 3.69, 7.28], "O7": [10.08, 7.68, 6.52], "O8": [0.34, 7.38, 8.9], "O10": [1.27, 9.72, 6.44], "O11": [4.46, 10.18, 10.21], "O12": [5.72, 6.33, 4.01], "O13": [5.66, 3.93, 8.49], "O14": [8.04, 3.6, 0.02], "O16": [7.31, 1.77, 5.07], "O18": [4.89, 2.78, 0.51], "O22": [0.12, 4.31, 3.47], "O23": [9.65, 9.8, 8.41], "O25": [4.94, 3.33, 3.61], "O26": [6.23, 4.55, 1.4], "O27": [6.49, 0.94, 0.24], "O28": [2.9, 4.04, 1.86], "O29": [10.35, 8.91, 3.47], "O31": [7.35, 10.26, 2.42], "O33": [6.15, 8.05, 0.72], "O34": [7.49, 6.54, 2.33], "O37": [1.81, 10.95, 2.27], "O39": [1.28, 5.24, 8.08], "O41": [3.63, 5.22, 9.81], "O43": [9.59, 6.6, 4.11], "O44": [8.56, 5.31, 6.51], "O45": [0.49, 5.12, 5.95], "O49": [1.74, 1.4, 7.13], "O51": [3.34, 4.79, 4.65], "O54": [5.91, 5.86, 6.63], "O55": [7.66, 2.1, 2.43], "O56": [8.64, 10.12, 5.07], "O57": [3.45, 1.41, 3.98], "O59": [1.84, 7.31, 5.03], "O61": [5.63, 3.39, 6.0], "O62": [0.56, 8.06, 0.97], "O63": [4.99, 8.93, 2.7], "O67": [7.43, 4.4, 4.41], "O68": [9.72, 2.73, 5.53], "O69": [4.71, 1.19, 6.29], "O70": [1.49, 6.08, 2.65], "O71": [4.12, 6.37, 1.72], "Ti72": [7.02, 5.16, 8.03], "Ti78": [5.44, 1.86, 4.75], "Ti79": [6.77, 2.71, 0.89], "Ti81": [5.09, 4.84, 4.9], "Ti83": [7.74, 6.12, 4.11], "Ti88": [0.68, 6.01, 4.33], "Ti90": [7.77, 0.2, 3.94], "Ti91": [4.62, 2.83, 7.58], "Ti93": [9.37, 3.15, 9.17], "Ti94": [3.44, 10.29, 3.0], "Ti95": [10.12, 5.88, 7.3], "Ti97": [2.98, 3.2, 3.61], "Ti98": [9.36, 8.45, 4.99], "Ti101": [1.33, 3.59, 6.86], "Ti103": [9.22, -0.14, 9.73], "Ti106": [5.56, 7.28, 2.35], "Ti107": [6.14, 9.96, 1.18], "C108": [8.8, 1.84, 2.95]}}, {"charge": "0", "unpaired_electrons": 0, "carriers": "on or beside the defect", "formation_energy_in_r2scan_ev": 7.26, "bonds_of_the_added_C": "O at 1.34, Ti at 1.88, Ti at 2.07 Å", "new_bonds_between_anions": ["O55–C108 at 1.34 Å"], "unpaired_electrons_tried_in_either_method": [0, 2], "starts": {"HSE06": 2, "r²SCAN": 21}, "largest_force_ev_per_angstrom": 0.014, "relaxed_positions_of_atoms_that_moved_over_0.15_angstrom": {"O3": [4.71, 0.19, 1.75], "O4": [3.04, 3.67, 7.29], "O7": [10.06, 7.7, 6.51], "O8": [0.32, 7.39, 8.89], "O10": [1.28, 9.71, 6.45], "O11": [4.44, 10.18, 10.19], "O12": [5.72, 6.27, 4.0], "O13": [5.65, 3.91, 8.48], "O14": [8.03, 3.58, 0.08], "O16": [7.28, 1.77, 5.22], "O18": [4.87, 2.76, 0.59], "O23": [9.64, 9.82, 8.4], "O25": [4.89, 3.37, 3.62], "O26": [6.2, 4.58, 1.4], "O27": [6.47, 0.94, 0.24], "O28": [2.86, 4.06, 1.85], "O29": [10.32, 8.89, 3.45], "O31": [7.33, 10.25, 2.42], "O33": [6.14, 8.04, 0.73], "O34": [7.5, 6.52, 2.34], "O37": [1.78, 10.94, 2.26], "O39": [1.24, 5.24, 8.08], "O41": [3.62, 5.21, 9.81], "O43": [9.59, 6.58, 4.12], "O44": [8.55, 5.31, 6.53], "O45": [0.48, 5.13, 5.96], "O49": [1.7, 1.38, 7.15], "O51": [3.23, 4.83, 4.62], "O54": [5.89, 5.88, 6.65], "O55": [7.57, 2.07, 2.53], "O56": [8.65, 10.14, 5.04], "O57": [3.45, 1.39, 3.91], "O59": [1.85, 7.32, 5.03], "O61": [5.53, 3.43, 5.98], "O62": [0.55, 8.06, 0.95], "O63": [4.98, 8.9, 2.74], "O67": [7.58, 4.35, 4.39], "O69": [4.64, 1.2, 6.26], "O70": [1.46, 6.11, 2.63], "O71": [4.1, 6.37, 1.72], "Ti72": [6.98, 5.13, 8.01], "Ti78": [5.44, 1.9, 4.75], "Ti79": [6.76, 2.68, 0.98], "Ti81": [4.96, 4.87, 4.91], "Ti83": [7.75, 6.07, 4.12], "Ti88": [0.69, 6.02, 4.33], "Ti90": [7.82, 0.3, 3.92], "Ti91": [4.57, 2.83, 7.55], "Ti94": [3.42, 10.29, 2.99], "Ti95": [10.1, 5.9, 7.31], "Ti97": [2.92, 3.16, 3.59], "Ti106": [5.56, 7.27, 2.35], "Ti107": [6.14, 9.95, 1.19], "C108": [8.81, 1.89, 3.01]}}, {"charge": "−1", "unpaired_electrons": 1, "carriers": "on or beside the defect", "formation_energy_in_r2scan_ev": 10.35, "correction_included_in_hse06_ev": 0.01, "bonds_of_the_added_C": "Ti at 2.02, Ti at 2.06, Ti at 2.07 Å", "atoms_with_most_spin": [{"atom": "C108", "spin": 0.71}], "other_minima": [{"uncorrected_energy_over_this_in_hse06_ev": -0.17, "unpaired_electrons": 1, "carriers": "some trapped elsewhere in the film"}], "unpaired_electrons_tried_in_either_method": [1], "starts": {"HSE06": 3, "r²SCAN": 15}, "largest_force_ev_per_angstrom": 0.019, "relaxed_positions_of_atoms_that_moved_over_0.15_angstrom": {"O1": [0.04, 3.12, 8.39], "O3": [4.56, -0.07, 1.81], "O4": [3.69, 3.79, 6.69], "O15": [0.58, 0.71, 4.76], "O16": [7.65, 1.68, 5.14], "O19": [9.88, -0.65, 0.87], "O23": [9.79, 9.88, 8.38], "O25": [4.66, 3.37, 3.98], "O31": [7.22, 10.18, 2.18], "O36": [0.34, 0.96, 9.97], "O37": [1.31, 11.03, 2.29], "O47": [7.46, 9.62, 9.79], "O57": [3.16, 1.36, 3.82], "O61": [6.09, 3.45, 5.96], "O63": [5.24, 8.51, 2.88], "O65": [0.05, 3.15, 0.56], "O66": [2.8, 1.15, 0.18], "O68": [9.96, 2.83, 5.78], "O69": [4.85, 1.24, 6.11], "Ti78": [5.86, 1.97, 4.61], "Ti84": [0.29, 1.42, 1.36], "Ti90": [7.83, 0.3, 3.48], "Ti94": [3.0, 10.66, 3.01], "Ti104": [1.9, 0.88, 9.13], "Ti106": [5.65, 6.83, 2.45], "Ti107": [5.76, 9.53, 1.43], "C108": [9.4, 1.36, 2.64]}}, {"charge": "−2", "unpaired_electrons": 0, "lowest_of_the_charges_tried_at_fermi_levels": "above 3.38 eV", "formation_energy_in_r2scan_ev": 12.3, "correction_included_in_hse06_ev": 0.12, "bonds_of_the_added_C": "Ti at 1.92, Ti at 1.94, Ti at 1.99 Å", "unpaired_electrons_tried_in_either_method": [0, 2], "starts": {"HSE06": 1, "r²SCAN": 10}, "largest_force_ev_per_angstrom": 0.034, "relaxed_positions_of_atoms_that_moved_over_0.15_angstrom": {"O1": [0.05, 3.01, 8.4], "O3": [4.51, -0.08, 1.81], "O4": [3.73, 3.85, 6.71], "O13": [5.73, 3.93, 8.5], "O15": [0.69, 0.68, 4.81], "O16": [7.62, 1.66, 5.16], "O19": [9.77, -0.76, 0.88], "O23": [9.82, 9.97, 8.36], "O27": [6.54, 1.04, 0.37], "O31": [7.21, 10.16, 2.28], "O36": [0.25, 0.92, 10.12], "O37": [1.32, 11.02, 2.18], "O46": [4.76, 1.45, 8.64], "O47": [7.45, 9.6, 9.73], "O49": [1.91, 1.59, 7.35], "O57": [3.16, 1.36, 3.78], "O61": [6.11, 3.44, 5.92], "O63": [5.21, 8.48, 2.92], "O65": [0.03, 3.17, 0.54], "O66": [2.91, 1.25, -0.24], "O68": [9.97, 2.8, 5.78], "Ti72": [6.89, 5.17, 7.97], "Ti78": [5.83, 1.95, 4.58], "Ti82": [10.92, 9.24, 1.85], "Ti84": [0.15, 1.43, 1.47], "Ti90": [7.9, 0.35, 3.53], "Ti91": [4.95, 2.77, 7.36], "Ti94": [2.96, 10.64, 3.0], "Ti99": [4.76, 0.94, -0.22], "Ti101": [1.13, 3.48, 7.06], "Ti104": [1.67, 0.8, 9.09], "Ti106": [5.64, 6.81, 2.45], "Ti107": [5.75, 9.55, 1.52], "C108": [9.38, 1.39, 2.7]}}]}